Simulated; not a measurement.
{"formula": "Sr6GaAl", "space_group": "I4/mmm", "property": "orbital make-up of the electronic states", "method": {"name": "r²SCAN, with Löwdin's projections of the states", "program": "our DFT code", "known_error": "In our tests on 61 crystals, our DFT code and VASP agreed within 0.05 eV on a centre and 1 point on a share nine times in ten, but another choice of orbitals often changes a share by 10 to 60% of itself, and typically moves a centre by 0.1 eV, or by 0.3 for an early metal's d and 0.7 for a metal's p."}, "notes": ["Our DFT code projects the states on free atoms' orbitals, made orthogonal by Löwdin's method, and our own script averages over energy, so counts and shares are approximate.", "A shell's centre is the mean energy of the middle 80% of its filled states, over all its element's atoms, and its marks are the means around their 10% and 90% points. Its count includes its share of the bonds, so a formally empty shell has one too.", "Energies are from the Fermi level, and states are counted down to −17 eV. A shell may have gaps between its marks, so its centre is a mean and needn't be a level. Weight in a distant band can pull a mark far out, and the centre too.", "Densities of states are of both spins, and are converged to about 5%, except beside narrow peaks and in dips. Those at the Fermi level are averaged over about 0.1 eV, so beside a steep edge they take in its tail.", "The rest of the states lies in shells that aren't named, such as most elements' outer s, or in no orbital, as between the atoms. Most metals' empty p shells aren't projected on, so their neighbours' counts and shares take in part of that weight.", "The empty d shell of Sr is projected on for the shares, and not for the counts.", "The d shell of Sr is wide enough to take in part of the neighbours' states, so its weight at the Fermi level can be too high."], "structure": {"cell": {"a": 5.628, "c": 21.444}, "sites": [["Sr", "4e", 0, 0, 0.2506], ["Sr", "8g", 0, 0.5, 0.0891], ["Ga", "2a", 0, 0, 0], ["Al", "2b", 0, 0, 0.5]], "relaxed_in": "r²SCAN", "starting_structure": "a calculated one from the Alexandria database"}, "values": {"filled_shells": {"Ga 4s": {"electrons_per_atom": 1.7, "centre_eV": -5.67, "lower_mark_eV": -6.3, "upper_mark_eV": -2.9}, "Ga 4p": {"electrons_per_atom": 3.0, "centre_eV": -1.11, "lower_mark_eV": -2.6, "upper_mark_eV": -0.3}, "Al 3p": {"electrons_per_atom": 3.0, "centre_eV": -1.09, "lower_mark_eV": -2.4, "upper_mark_eV": -0.3}}, "states_at_the_fermi_level_per_eV_per_atom": 0.38, "mean_states_per_eV_per_atom_in_ranges_from_the_fermi_level": {"−1.5 to 0 eV": 0.81, "−0.3 to 0 eV": 0.68, "0 to 0.3 eV": 0.48, "0 to 1.5 eV": 1.0}, "shares_at_the_fermi_level_percent": {"Sr 4d": 54, "Al 3p": 16, "Ga 4p": 14, "Ga 4s": 1, "the rest": 15}, "states_at_the_fermi_level_per_eV_per_atom_of_its_element": {"Sr 4d": 0.28, "Ga 4s": 0.033, "Ga 4p": 0.41, "Al 3p": 0.5}}, "ground_state": {"method": "r²SCAN", "program": "our DFT code", "energy_above_hull_meV_per_atom": null, "magnetic_order": "antiferromagnetic"}, "notes_on_the_results": {"notes": ["Within 1.5 eV of the Fermi level the density of states, per eV and atom and averaged over about 0.1 eV, is highest (1.52) at +1.25 eV. Within 1.5 eV of the Fermi level it is lowest (0.36) at −0.05 eV.", "The remaining notes are on the crystal's structure and ground state.", "The spin density's absolute value adds up to 2.83 μB per formula unit, and the moments within atomic spheres, without their signs, to 0.48. Before it's relaxed, this state lies 12.6 meV per atom below the one without spin. DFT often gives a metal weak moments that the real one lacks, so this one's may not be real.", "The energy above the hull has no value, since the competing phases weren't searched for spins that no one atom holds, which could lower them too."]}, "run_times": {"this_property": ["Our DFT code, r²SCAN single point with density of states, 2 runs (16 atoms, 147 k-points, 432-point k-mesh for the density of states, spin-polarised): 11 to 12 min each on 4 vCPUs (Intel Xeon).", "Our DFT code, r²SCAN single point with density of states, 2 runs (16 atoms, 147 k-points, 432-point k-mesh for the density of states, spin-polarised): 5.7 to 7.1 min each on 16 vCPUs (Intel Xeon).", "Together these used 4.9 vCPU-hours.", "Of these, the runs added for the analysis of the shells (methods run: r²SCAN) used 2.7 vCPU-hours.", "Of these, the runs added for the analysis of the Fermi level (methods run: r²SCAN) used 2.3 vCPU-hours.", "A calculation may also rest on runs that weren't added for it."]}}